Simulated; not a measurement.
{"formula": "Mn5Pt6Ga", "space_group": "Immm", "property": "magnetic ground state among collinear orders", "method": {"name": "r²SCAN", "program": "dft", "known_error": "On metals of V to Ni other than oxides and halides in our tests, it told rightly whether a magnet has a net moment or is an antiferromagnet in 82 of 96, made strong magnets' net moments 14% too large on average, and gave moments to 13 of 22 that have no magnetic order. Its competing phases and elements may have used any of our builds. Put on one zero, their energies agreed within 0.13 meV per atom in nine of ten, but about one magnetic run in fifty ended in another state."}, "notes": ["The moments are spins alone, and a site's is that within a sphere whose radius is about 0.4 of its atom's shortest bond.", "A label such as Mn1 counts that element's sites, in the structure's order.", "The values with spin–orbit coupling rest on a further run, with no atom moved and the spins started along c. All the others leave it out.", "The polarisation is averaged over about 0.1 eV.", "Moments that are too large can reverse the polarisation's sign, as they do in iron.", "In our tests r²SCAN made most magnetic metals' net moments too large, a few by over half. A weak moment can be several times too large, and even a large one may not be real.", "r²SCAN's large moments on Mn made several metals' volumes over 5% too large in our tests."], "caution": "Some of these results are doubtful; see the notes after them.", "values": {"magnetic_order": "ferrimagnetic", "kind_of_order_is_decided_in_this_method": false, "net_moment_μB_per_formula_unit": 4.35, "magnetisation_T": 0.29, "site_moments_μB": {"Mn1": 4.02, "Mn2": 4.01, "Mn3": -4.06, "Pt1": 0.06, "Pt2": 0.07}, "spin_polarisation_at_fermi_level_percent": 0, "with_spin_orbit": {"sizes_of_spin_moments_μB": {"Mn": 4.02}, "net_spin_moment_μB_per_formula_unit": 4.26}, "without_it_on_the_same_k_points": {"sizes_of_spin_moments_μB": {"Mn": 4.03}, "net_spin_moment_μB_per_formula_unit": 4.27}, "list_of_orders": [{"order": "spins opposed in half of the Mn1–Mn3 pairs at 2.86 Å, half of the Mn2–Mn3 pairs at 2.90 Å and none at 3.53 Å", "energy_meV_per_magnetic_atom": -104}, {"order": "the ground state's order (spins opposed in all of the Mn1–Mn3 pairs at 2.86 Å, all of the Mn2–Mn3 pairs at 2.90 Å and all at 3.53 Å)", "energy_meV_per_magnetic_atom": -103}, {"order": "spins opposed in half of the Mn1–Mn3 pairs at 2.86 Å, all of the Mn2–Mn3 pairs at 2.90 Å and none at 3.53 Å", "energy_meV_per_magnetic_atom": -91}, {"order": "parallel spins", "energy_meV_per_magnetic_atom": 0}]}, "structure": {"cell": {"a": 4.036, "b": 7.218, "c": 12.134}, "sites": [["Mn", "2a", 0, 0, 0], ["Mn", "4i", 0, 0, 0.3255], ["Mn", "4j", 0.5, 0, 0.1627], ["Pt", "4h", 0, 0.2395, 0.5], ["Pt", "8l", 0, 0.2553, 0.1654], ["Ga", "2d", 0.5, 0, 0.5]], "relaxed_in": "r²SCAN", "starting_structure": "a calculated one from the Alexandria database"}, "ground_state": {"method": "r²SCAN", "program": "dft", "energy_above_hull_meV_per_atom": 19}, "notes_on_the_results": {"notes": ["By their coarse meshes of k-points, the list's energies can be several meV off.", "The magnetic order is undecided, since the lowest states are too close to rank with confidence. One of them has opposed spins and no net moment, and the values are for another. Spins are opposed in all of the Mn1–Mn3 pairs at 2.82 Å and in all of the Mn2–Mn3 pairs at 2.82 Å.", "This is the lowest state found from 27 collinear starts. The list's distances and energies, per Mn, are from rougher runs with fewer k-points, on the structure relaxed from parallel spins. With the two compared states relaxed and with the full k-points, this state lies 115 meV per Mn below parallel spins. The order that is lowest in the list ends 3.6 meV per Mn above this one. The list leaves out further states, from −90 up.", "By our own fit to the orders' energies, the couplings compete. So a non-collinear order, which this search leaves out, may be lower."]}}